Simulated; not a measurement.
{"formula": "Mn3SnBr8", "space_group": "R-3m", "property": "Mössbauer parameters", "of": {"nucleus": "119Sn"}, "method": {"name": "r²SCAN+rVV10", "program": "dft", "known_error": "In our tests its isomer shifts missed 27 measured ones by 0.12 mm/s on average, and its splittings were typically a quarter off, and too large for tin(II)."}, "notes": ["The parameters are for atoms at rest. Velocities are for the γ ray of 23.87 keV. They are calculated without the U, on the structure and in the magnetic order that r²SCAN+U+rVV10 gave. The splitting has the sign of eQVzz, for the excited level's tabulated quadrupole moment Q of −132 mb (Stone, IAEA, INDC(NDS)-0833, 2021).", "The hyperfine field rests on the calculated magnetic order, leaves out its orbital and dipolar parts, and isn't given as a value. At Sb in Pd₂MnSb it was 15% too large (Phys. Rev. C 13, OSTI 7362589).", "The isomer shift is against CaSnO₃ or SnO₂, from the density at the nucleus by a straight line that is fitted to the measured shifts of 27 sites. How well it ranks similar crystals hasn't been tested.", "Spin–orbit coupling is left out, which can move the gradients at and beside Sn. In our tests it moved some heavy elements' by next to nothing, and Bi's in Bi₂Se₃ by over half.", "The gradients are those of the magnetic state, whose order, uneven filling of the orbitals or slight distortion can give a site a gradient or an asymmetry that the structure's symmetry forbids.", "The remaining notes are on the crystal's structure and ground state.", "In our tests on five chlorides and bromides, the gap in r²SCAN with a U was up to 1.5 eV too narrow.", "r²SCAN+U+rVV10 can choose the wrong magnetic order, or give one to a crystal that really has none."], "structure": {"cell": {"a": 7.987, "c": 18.785}, "sites": [["Mn", "9d", 0.5, 0, 0.5], ["Sn", "3b", 0, 0, 0.5], ["Br", "6c", 0, 0, 0.2466], ["Br", "18h", 0.154, 0.846, 0.0842]], "relaxed_in": "r²SCAN+U+rVV10 (U = 1.7 eV on Mn)", "starting_structure": "a calculated one from the Alexandria database"}, "values": {"sites": {"Sn": {"isomer_shift_mm_per_s": 4.29, "quadrupole_splitting_mm_per_s": -0.18, "Vzz_1e21_V_per_m2": 2.2, "asymmetry": 0, "Vzz_axis": "along c", "contact_hyperfine_field_T": null}}}, "ground_state": {"method": "r²SCAN+U+rVV10", "program": "dft", "energy_above_hull_meV_per_atom": 33, "magnetic_order": "antiferromagnetic"}, "notes_on_the_results": {"notes": ["At Sn the calculation gives a contact hyperfine field of size 8.7 T.", "By Löwdin's projections, Sn's valence shell holds 1.97 s and 1.51 p electrons, of which the p orbital along the axis of Vzz holds 0.47 electrons, and the two across it 0.52 each on average. These counts move charge from anions to cations, so they compare only between sites with like neighbours, and to about 0.03 electron. In our tests an imbalance of under 0.2 electron followed the gradient poorly. In a few test crystals an s electron was worth about +3.6 mm/s of shift, and a p electron −0.4.", "The remaining notes are on the crystal's structure and ground state.", "The crystal's relaxation began in space group C2/m with 12 atoms in the primitive cell, and ended within 0.03 Å of the higher symmetry of space group R-3m."]}, "run_times": {"this_property": ["r²SCAN+rVV10 single point (24 atoms, 16 k-points, spin-polarised): 23 s on 4 vCPUs (Intel Xeon).", "r²SCAN+rVV10 single point (24 atoms, 64 k-points, spin-polarised): 16 s on 16 vCPUs (Intel Xeon).", "r²SCAN+rVV10 single point with electric field gradients (24 atoms, 64 k-points, spin-polarised): 49 s on 16 vCPUs (Intel Xeon).", "r²SCAN+rVV10 single point (24 atoms, 64 k-points, spin-polarised): 29 s on 16 vCPUs (AMD EPYC).", "Together these used 27 vCPU-minutes."]}}